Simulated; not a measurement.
{"formula": "La5Bi4Te", "space_group": "Immm", "property": "orbital make-up of the electronic states", "method": {"name": "r²SCAN+rVV10, with Löwdin's projections of the states", "program": "our DFT code", "known_error": "In our tests on 61 crystals, our DFT code and VASP agreed within 0.05 eV on a centre and 1 point on a share nine times in ten, but another choice of orbitals often changes a share by 10 to 60% of itself, and typically moves a centre by 0.1 eV, or by 0.3 for an early metal's d and 0.7 for a metal's p."}, "notes": ["Our DFT code projects the states on free atoms' orbitals, made orthogonal by Löwdin's method, and our own script averages over energy, so counts and shares are approximate.", "A shell's centre is the mean energy of the middle 80% of its filled states, over all its element's atoms, and its marks are the means around their 10% and 90% points. Its count includes its share of the bonds, so a formally empty shell has one too.", "Energies are from the Fermi level, and states are counted down to −12 eV, or −17 for La 5d, Bi 6s, Bi 6p, Te 5s and Te 5p. A shell may have gaps between its marks, so its centre is a mean and needn't be a level. Weight in a distant band can pull a mark far out, and the centre too.", "Densities of states are of both spins, and are converged to about 5%, except beside narrow peaks and in dips. Those at the Fermi level are averaged over about 0.1 eV, so beside a steep edge they take in its tail.", "The rest of the states lies in shells that aren't named, such as most elements' outer s, or in no orbital, as between the atoms. Most metals' empty p shells aren't projected on, so their neighbours' counts and shares take in part of that weight.", "The d shell of La is wide enough to take in part of the neighbours' states, so its weight in the filled states and at the Fermi level can be too high.", "The f shell of La is empty in the free atom, so its count is mixed in from other states, and its weight in the filled states and at the Fermi level depends much on the projection.", "These states are calculated without spin–orbit coupling, which would split Bi 6p and Te 5p."], "values": {"filled_shells": {"La 5d": {"electrons_per_atom": 2.0, "centre_eV": null, "lower_mark_eV": null, "upper_mark_eV": -1.0}, "La 4f": {"electrons_per_atom": 0.2, "centre_eV": -1.77, "lower_mark_eV": -4.2, "upper_mark_eV": -0.6}, "Bi 6s": {"electrons_per_atom": 1.6, "centre_eV": -10.7, "lower_mark_eV": -10.9, "upper_mark_eV": -10.5}, "Bi 6p": {"electrons_per_atom": 3.7, "centre_eV": -2.18, "lower_mark_eV": -3.2, "upper_mark_eV": -1.4}, "Te 5s": {"electrons_per_atom": 1.6, "centre_eV": -12.04, "lower_mark_eV": -12.2, "upper_mark_eV": -11.8}, "Te 5p": {"electrons_per_atom": 4.5, "centre_eV": -3.8, "lower_mark_eV": -4.3, "upper_mark_eV": -2.7}}, "states_at_the_fermi_level_per_eV_per_atom": 0.29, "mean_states_per_eV_per_atom_in_ranges_from_the_fermi_level": {"−1.5 to 0 eV": 0.26, "−0.3 to 0 eV": 0.22, "0 to 0.3 eV": 0.35, "0 to 1.5 eV": 1.38}, "shares_at_the_fermi_level_percent": {"La 5d": 73, "La 4f": 11, "Bi 6p": 11, "Te 5p": 1, "the rest": 4}, "states_at_the_fermi_level_per_eV_per_atom_of_its_element": {"La 5d": 0.43, "La 4f": 0.066, "Bi 6s": 0.001, "Bi 6p": 0.079, "Te 5s": 0.001, "Te 5p": 0.036}}, "structure": {"cell": {"a": 4.669, "b": 6.59, "c": 23.285}, "sites": [["La", "2a", 0, 0, 0], ["La", "4i", 0, 0, 0.2002], ["La", "4i", 0, 0, 0.3986], ["Bi", "4j", 0.5, 0, 0.0992], ["Bi", "4j", 0.5, 0, 0.3006], ["Te", "2d", 0.5, 0, 0.5]], "relaxed_in": "r²SCAN+rVV10", "starting_structure": "a calculated one from the Alexandria database"}, "ground_state": {"method": "r²SCAN+rVV10", "program": "our DFT code", "energy_above_hull_meV_per_atom": 3, "magnetic_order": "none"}, "notes_on_the_results": {"notes": ["Part of La 5d lies far down, among the s bands, which pull its lower mark down to −7.7 eV, and can pull its centre too, which comes out at −2.50 eV, so neither is given as a value.", "Within 1.5 eV of the Fermi level the density of states, per eV and atom and averaged over about 0.1 eV, is highest (9.12) at the upper end of that range. Within 1.5 eV of the Fermi level it is lowest (0.042) at −0.70 eV."]}, "run_times": {"this_property": ["Our DFT code, r²SCAN+rVV10 single point with density of states (10 atoms, 8×8×8 k-mesh, 14×14×14 k-mesh for the density of states): 1.8 min on 16 vCPUs (AMD EPYC)."]}}